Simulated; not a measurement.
{"formula": "Co3TiO8", "space_group": "P6_3mc", "property": "band gap", "method": {"name": "HSE06, without phonons or spin–orbit coupling", "program": "dft", "known_error": "In our tests on 44 magnetic insulators of 3d metals, HSE06 missed the measured gap, mostly an edge of absorption, by 0.7 eV on average, and was usually too wide."}, "notes": ["Whether the gap is direct is judged in the zone of the magnetic cell, which is twice as large as the crystal's primitive cell and folds its bands.", "Excitations within a partly filled d shell can absorb light far below this gap.", "The remaining notes are on the crystal's structure and ground state.", "r²SCAN+U can choose the wrong magnetic order, or give one to a crystal that really has none."], "caution": "The crystal's structure or ground state is in some doubt; see the notes after the results.", "structure": {"cell": {"a": 5.58, "c": 8.843}, "sites": [["Co", "6c", 0.1678, 0.8322, 0], ["Ti", "2b", "1/3", "2/3", 0.2814], ["O", "2a", 0, 0, 0.1084], ["O", "2b", "1/3", "2/3", 0.8891], ["O", "6c", 0.1631, 0.8369, 0.3911], ["O", "6c", 0.4816, 0.5184, 0.1181]], "relaxed_in": "r²SCAN+U (U = 2.3 eV on Co and 1.4 eV on Ti)", "starting_structure": "a calculated one from the Materials Project"}, "values": {"band_gap_eV": 2.57, "gap_type": "direct", "least_direct_gap_eV": 2.57, "sizes_of_the_largest_moments_within_atomic_spheres_μB": {"Co": 1.0, "O": 0.14}}, "ground_state": {"method": "r²SCAN+U", "program": "dft", "energy_above_hull_meV_per_atom": 176, "band_gap_eV": 1.52, "magnetic_order": "antiferromagnetic"}, "notes_on_the_results": {"notes": ["The remaining notes are on the crystal's structure and ground state.", "Learned potentials relaxed some other structures of this formula and put them higher, and DFT didn't calculate them, so one may still be lower."]}, "run_times": {"this_property": ["HSE06 single point with band energies (48 atoms, 16 k-points, bands at 3 k-points, spin-polarised): 3.2 min on 32 vCPUs (AMD EPYC)."]}}